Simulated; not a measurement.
{"subject": "Segregation of Cl in place of Cu to the coincidence interface of Al-terminated θ-CuAl2(001) with two sheets of graphene", "series": ["Guests in place of Cu at the coincidence interface of Al-terminated θ-CuAl2(001) with two sheets of graphene, in which the guest changes", "Cl in place of Cu at the interfaces of CuAl2 (θ phase), in which the other material or the faces that meet changes"], "method": "Plane-wave PAW r²SCAN+rVV10, at a cutoff of 450 eV, with no spin–orbit coupling, zero-point energy or entropy. The periodic cell has 170 sites and one guest for every 1.08 nm² of the interface, 8.5 Å from its images. Its size is fixed, and its second interface, whose atoms are held, is 13.3 Å away across the CuAl2. The learned potential PET-MAD proposed forms at the interface from 23 starts. r²SCAN+rVV10 relaxed 7 of those forms, mostly the likeliest to be lowest. The perfect crystal, in a cell of 96 sites, was searched likewise. Throughout, the perfect crystal included, the guest replaces one Cu atom. It may prefer another sort of site, which isn't compared here. A guest beside a vacancy wasn't tried, and a large one may lie lower there. Nor was it tried on the sites of the C or inside that, where it may lie lower. Relaxations ran to 0.015 eV/Å, looser than the program's default, on 5 k-points with a Gaussian smearing of 0.25 eV. Each energy is a single point on 27 k-points, at a smearing of 0.15 eV, with a search for lower electronic states, extrapolated to no smearing. In those the program solves a few k-points and interpolates to the rest, which isn't its default, and the search's trials take a coarser mesh. The other cells' meshes are about as dense. The other methods are such single points on r²SCAN+rVV10's lowest structures, scaled to their own volume of CuAl2: rev-vdW-DF2 (390 eV, lengths × 1.0121) and RPBE+D4 (390 eV, lengths × 0.9952). Neighbours are an element's atoms up to 1.25 times as far as its nearest. A Bader charge is left out where the program warned that the basins are ill-defined. A segregation energy is a form's energy less that of the guest's lowest form in the perfect crystal, so a negative one means that the interface binds it. Whether the guest would dissolve or precipitate isn't tested.", "known_errors": "In our tests on 6 cases at interfaces, twice the area moved the lowest segregation energy by 0.04 eV on average (8% of the mean size, and at most 0.11 eV), and the change in the work of separation by 0.07 eV on average (8% of the mean size, and at most 0.18 eV). Harder searches on other potentials found a form over 0.05 eV lower, in the bulk or at the interface, in none of 20 random cases, and on the faces in 4 of 20. None of those tests had a compound wire or SiO2. ", "lab_check": "Too few measurements could be compared to pass or fail our segregation energies at interfaces. Against the only one, a loosely measured enthalpy at Al's interface with Al₂O₃, r²SCAN bound the guest too weakly, by 57% of the measured size.", "clean_interface": {"method": "r²SCAN+rVV10", "surface_cells_of_wire_and_partner": [3, 20], "angle_between_their_shortest_lattice_vectors_deg": 15.0, "wire_strain_percent": 0, "partner_principal_strains_percent": [3.5, -0.4], "wire_thickness_A": 13.3, "partner_thickness_A": 6.5, "wire_atoms_in_a_full_layer": 18, "wire_atoms_added_at_the_interface": 0, "wires_outer_layers": [{"atoms": 12, "spacing_from_the_partners_first_layer_A": 3.49}, {"atoms": 6, "spacing_from_the_partners_first_layer_A": 4.45}], "pairs_across_the_interface": {"Al-C": {"shortest_A": 3.5}, "Cu-C": {"shortest_A": 4.48}}, "work_of_separation_J_m2": 0.35, "work_of_parting_one_layer_within_the_wire_J_m2": 2.4, "found_by": "learned potentials' searches over translations and the number of the wire's formula units, with the lowest forms relaxed in r²SCAN+rVV10. The orientation and termination were chosen, and the interface was kept sharp."}, "doubts": ["Some of these results are doubtful; see the notes after them."], "in_the_perfect_crystal": [{"form": "off its site, with one Cu site left empty 2.8 Å away", "r²SCAN+rVV10": {"site_without_the_guest": {"neighbours": "2 Cu at a mean 2.39 Å and 8 Al at a mean 2.55 Å", "Voronoi_volume_A3": 12.0}, "guest_off_that_site_A": 2.82, "guest_to_neighbours_A": {"Al": [2.29, 2.3, 2.4, 2.4], "Cu": [3.11, 3.11, 3.25, 3.68, 3.68, 3.85, 3.85, 3.85, 3.86]}, "guest_Voronoi_volume_A3": 16.3, "largest_move_of_the_host_A": 0.68}}], "at_the_interface": [{"form": "off its site, 1.0 Å from the plane, with one Cu site left empty 1.8 Å away", "such_places_per_nm2": 1.86, "r²SCAN+rVV10": {"site_without_the_guest": {"neighbours": "1 Cu at a mean 2.47 Å and 8 Al at a mean 2.54 Å", "Voronoi_volume_A3": 13.6}, "guest_off_that_site_A": 1.81, "guest_to_neighbours_A": {"Al": [2.34, 2.36], "C": [2.94, 3.08, 3.13, 3.37, 3.47, 3.52, 3.58]}, "guest_Voronoi_volume_A3": 21.9, "largest_move_of_the_host_A": 0.63, "segregation_energy_eV": -2.46}}, {"form": "off its site, 1.0 Å from the plane, with one Cu site left empty 1.8 Å away", "such_places_per_nm2": 1.86, "r²SCAN+rVV10": {"site_without_the_guest": {"neighbours": "1 Cu at a mean 2.45 Å and 8 Al at a mean 2.53 Å", "Voronoi_volume_A3": 13.4}, "guest_off_that_site_A": 1.84, "guest_to_neighbours_A": {"Al": [2.34, 2.36], "C": [2.92, 3.09, 3.14, 3.42, 3.46, 3.55]}, "guest_Voronoi_volume_A3": 21.5, "largest_move_of_the_host_A": 0.52, "segregation_energy_eV": -2.44}}, {"form": "off its site, 0.9 Å from the plane, with one Cu site left empty 1.9 Å away", "such_places_per_nm2": 1.86, "r²SCAN+rVV10": {"site_without_the_guest": {"neighbours": "1 Cu at a mean 2.45 Å and 8 Al at a mean 2.53 Å", "Voronoi_volume_A3": 13.4}, "guest_off_that_site_A": 1.88, "guest_to_neighbours_A": {"Al": [2.31, 2.37], "C": [3.04, 3.06, 3.13, 3.21, 3.24, 3.3, 3.78, 3.79]}, "guest_Voronoi_volume_A3": 21.2, "largest_move_of_the_host_A": 0.55, "segregation_energy_eV": -2.43}}], "lowest_form": {"segregation_energy_eV": {"r²SCAN+rVV10": -2.46, "rev-vdW-DF2": -2.13, "RPBE+D4": -2.81}, "agreement": "The methods agree on the sign. In r²SCAN+rVV10, rev-vdW-DF2 and RPBE+D4 the interface binds the guest. They span 0.68 eV, or 24% of the largest."}, "cohesion": {"method": "The cell is parted between its two materials by 13 Å of vacuum, with a dipole correction, and relaxed. The change in the work of separation is the guest's energy on the faces less that in its lowest form at the interface (Rice and Wang's measure), so a positive one strengthens it and a negative one embrittles it. This is ideal brittle parting, with no plasticity, and it matters only as far as the guest gathers there. r²SCAN+rVV10 relaxed 3 of the potential's forms on the faces. The two materials stay joined at the cell's second interface.", "lab_check": "This sort missed its lab check, of the sign of a guest's effect on adhesion. With the guest in the lowest form that counted on either face, r²SCAN (in some cases r²SCAN+rVV10) had the right sign in 12 of 13 cases where it lowers a measured adhesion, and in 6 of 11 where it raises one (3 of 11 before we found values on oxides' faces unsound, and stopped counting them). With the guest kept on the wire's face those were 9 of 13 and 9 of 11. Most of the measurements are loose, and a bare face can be far more reactive than a real one.", "doubts": ["Some of these results are doubtful; see the notes after them."], "with_the_guest_on_the_face_of_the_wire": {"form": "1.7 Å beyond the outermost plane of the face of CuAl2, with one Cu site left empty 2.9 Å away", "r²SCAN+rVV10": {"site_without_the_guest": {"neighbours": "1 Cu at a mean 2.46 Å and 8 Al at a mean 2.53 Å", "Voronoi_volume_A3": 13.7}, "guest_off_that_site_A": 2.87, "guest_to_neighbours_A": {"Al": [2.34, 2.45]}, "largest_move_of_the_host_A": 0.4, "guest_Bader_charge_e": -0.93, "change_in_work_function_eV": 0.1, "segregation_energy_eV": -3.07}, "change_in_work_of_separation_eV_per_guest": {"r²SCAN+rVV10": -0.61, "rev-vdW-DF2": -0.5, "RPBE+D4": -0.65}, "at_this_coverage": {"r²SCAN+rVV10": {"J_m2": -0.09, "percent_of_the_clean_work": -25.9}}, "agreement": "The methods agree on the sign. In r²SCAN+rVV10, rev-vdW-DF2 and RPBE+D4 it lowers the work of this parting, which may not be the easiest. They span 0.15 eV, or 23% of the largest."}, "with_the_guest_on_the_face_of_the_other_material": "No form there counted, so there's no value, though that parting may be the easier one.", "notes_on_the_results": {"doubts": ["In RPBE+D4, on the faces, the program questioned a state or an energy (dispersion_reference_change)."]}}, "structure": {"about": "The lowest form at the interface, relaxed in r²SCAN+rVV10, in Å, from the guest outwards. The interface is normal to z.", "cell": [[5.99, 5.99, 0.0], [-11.981, 5.99, 0.0], [-0.42, -0.42, 19.72]], "atoms": "Cl 0.00 0.00 0.00; Al -2.16 0.43 -0.80; Al 1.09 1.92 -0.84; C 0.66 -0.10 2.87; C -0.34 -1.11 2.85; Al 2.45 -1.71 -0.77; C 0.26 1.29 2.84; Al -0.45 -3.18 -0.84; C -1.73 -0.70 2.81; C -1.13 1.69 2.80; C 2.05 -0.51 2.82; Al -0.70 1.61 -3.07; C -2.14 0.69 2.79; Al -1.76 -1.50 -2.95; C 0.06 -2.50 2.80; Al 2.25 0.44 -3.02; Al -0.80 3.65 -0.75; C 1.26 2.29 2.79; Cu 0.23 -0.49 -4.08; Cu -2.73 2.53 -1.80; Al -3.78 -1.50 -0.75; Al 1.20 -2.55 -3.03; Al 4.05 0.29 -0.86; C 3.06 0.49 2.78; C 2.46 -1.90 2.79; C -2.74 -1.71 2.77; C 1.46 -2.90 2.79; C 2.65 1.89 2.78; C -1.54 3.09 2.77; Cu 3.27 2.46 -1.71; C -0.94 -3.50 2.77; C -3.53 1.09 2.76; C 0.86 3.69 2.77; C -2.33 -3.10 2.77; Al 1.23 3.52 -3.14; Al -3.69 0.45 -3.16; C -0.54 4.09 2.77; Al 1.64 -4.69 -0.59; C -4.13 -1.30 2.76; Al -4.84 1.61 -0.87; C 4.45 0.09 2.75; Cu 3.37 -3.57 -1.90; C 3.85 -2.31 2.76; C -4.53 0.09 2.76; C -2.93 3.49 2.76; C -3.94 2.49 2.76; C 1.86 -4.30 2.76; Al 4.20 -1.44 -3.14; Cu -2.74 2.52 -4.25; Al -1.77 0.48 -5.41; Al 1.23 1.51 -5.38; C 4.86 -1.30 2.75; Al -1.77 4.56 -3.13; Cu 3.25 2.50 -4.20; Al -3.63 4.59 -0.85; Al 5.33 -2.51 -0.83; Al -0.73 -2.50 -5.37; Cu -5.70 -0.47 -1.89; Al 2.25 -1.46 -5.40; C -0.80 0.25 6.04; C 0.20 1.25 6.02; C 5.45 1.09 2.75; C -0.40 -1.15 6.10; C 4.26 -3.70 2.76; C 1.59 0.84 6.04; C 1.00 -1.55 6.05; C 3.25 -4.70 2.76; Al 5.29 1.51 -3.18; C 2.00 -0.55 6.02; Cu 3.25 -3.50 -4.28; C -2.20 0.64 6.03; Al -0.68 3.45 -5.47; Cu 6.26 -0.42 -1.79; C -3.34 4.88 2.76; C -5.93 0.50 2.76; C -1.41 -2.16 6.04; C -0.20 2.64 6.02; Cu 0.24 -0.49 -6.56; C -5.33 2.89 2.76; Al -4.78 3.48 -3.10; Al -3.67 -1.44 -5.45; Al 2.31 -5.54 -3.13; C -3.20 -0.35 6.02; C 1.39 -2.94 6.04; C -2.80 -1.75 6.02; C 2.60 1.85 6.10; Al 4.18 0.44 -5.46; C -2.60 2.04 6.08; C -1.59 3.05 6.04; C 3.39 -0.95 6.02; C 6.25 -1.71 2.75; C -1.00 -3.55 6.02; C 0.80 3.64 6.04; Al 1.20 -4.43 -5.47; C -6.33 1.89 2.76; Cu -5.75 -0.47 -4.31; C 0.40 -3.95 6.02; C 4.00 1.44 6.04; C 6.85 0.69 2.75; Al -4.77 1.57 -5.48; C 4.39 0.05 6.03; C -6.93 -0.51 2.76; C 2.79 -3.34 6.10; C 3.80 -2.34 6.04; Al -6.62 1.57 -3.17; Cu 6.25 -0.50 -4.26; C -4.59 0.05 6.04; Cu -2.73 2.52 -6.64; C -3.80 -2.74 6.05; C -4.00 2.45 6.06; C -2.00 4.44 6.03; Al -7.69 0.43 -0.86; Cu 3.25 2.50 -6.60; C 7.25 -0.70 2.75; C -5.00 1.44 6.03; Al -0.69 1.54 -7.80; Al -3.71 4.54 -5.47; Al 5.28 -2.52 -5.48; Al 2.27 0.45 -7.78; Al -1.79 -1.46 -7.78; Cu 3.25 -3.47 -6.65; Al 1.19 -2.53 -7.79; C -5.59 -0.95 6.10; C 3.20 -4.75 6.08; C -4.39 3.84 6.03; C 5.79 -0.35 6.08; Cu -0.24 -0.99 8.34; C 5.19 -2.75 6.03; C -3.39 4.84 6.02; Al 1.20 3.44 -7.80; C 2.19 -5.75 6.03; Al -3.66 0.46 -7.82; C -8.32 -0.10 2.76; Cu -5.72 -0.49 -6.66; C 6.19 -1.75 6.06; C -6.39 1.85 6.02; Al 4.20 -1.41 -7.82; Cu 0.24 -0.51 -8.99; Cu 2.75 2.01 8.34; C 6.80 0.65 6.04; Cu 6.25 -0.48 -6.64; Cu -3.10 2.12 8.33; Al -1.78 4.57 -7.82; C -6.99 -0.55 6.08; Al -7.77 0.47 -5.50; Al 5.29 1.57 -7.81; C -7.39 0.85 6.04; Cu 2.88 -3.86 8.33; Al 0.75 1.09 9.59; Cu -2.72 2.52 -9.02; Al -4.78 3.47 -7.83; Al -2.23 0.04 9.59; Cu 3.23 2.48 -9.00; Al 1.86 -1.86 9.59; Al -1.16 -3.00 9.59; Al -1.08 3.06 9.59; Cu 3.27 -3.47 -9.03; Cu 5.87 -0.86 8.33; Al 3.78 0.02 9.59; Cu -6.10 -0.87 8.33; Al -6.67 1.57 -7.82; Al -4.11 -1.89 9.59; Cu -5.71 -0.48 -9.03; Al 0.82 -4.83 9.59; Al -5.17 1.16 9.58; Cu 6.26 -0.47 -9.03; Al 4.91 -2.93 9.58; Al -4.07 4.16 9.58; Al 8.30 0.47 -7.82; Al -8.16 0.07 9.58"}, "notes_on_the_results": {"doubts": ["In RPBE+D4, at the interface, the program questioned a state or an energy (dispersion_reference_change)."]}, "run_times": ["r²SCAN+rVV10 stresses of the perfect crystal, for its lattice, in the DFT code (6 atoms): 122 s on 16 vCPUs (AMD EPYC).", "relaxations with the learned potential PET-MAD, which propose the guest's sites, 3 runs (96 to 170 atoms): 218 to 463 s each on 16 vCPUs (AMD EPYC, Intel Xeon).", "r²SCAN+rVV10 relaxation, 27 runs (96 to 170 atoms): 96 to 2,710 s each on 8 vCPUs (AMD EPYC, Intel Xeon).", "r²SCAN+rVV10 single point, with a search for lower electronic states, in the DFT code, 2 runs (96 atoms): 404 to 806 s each on 8 vCPUs (Intel Xeon).", "rev-vdW-DF2 stresses of the perfect crystal, for its lattice, in the DFT code (6 atoms): 88 s on 16 vCPUs (AMD EPYC).", "rev-vdW-DF2 single point, with a search for lower electronic states, in the DFT code, 2 runs (96 atoms): 154 to 165 s each on 8 vCPUs (AMD EPYC).", "RPBE+D4 stresses of the perfect crystal, for its lattice, in the DFT code (6 atoms): 64 s on 16 vCPUs (AMD EPYC).", "RPBE+D4 single point, with a search for lower electronic states, in the DFT code, 2 runs (96 atoms): 146 to 210 s each on 8 vCPUs (AMD EPYC).", "r²SCAN+rVV10 single point, with a search for lower electronic states, in the DFT code, 2 runs (170 atoms): 30 to 40 s each on one H200.", "r²SCAN+rVV10 single point, with a search for lower electronic states, in the DFT code, 6 runs (170 atoms): 322 to 779 s each on 16 vCPUs (AMD EPYC, Intel Xeon).", "rev-vdW-DF2 single point, with a search for lower electronic states, in the DFT code, 3 runs (170 atoms): 325 to 640 s each on 16 vCPUs (AMD EPYC, Intel Xeon).", "rev-vdW-DF2 single point, with a search for lower electronic states, in the DFT code, 2 runs (170 atoms): 19 to 22 s each on one H200.", "RPBE+D4 single point, with a search for lower electronic states, in the DFT code, 3 runs (170 atoms): 256 to 554 s each on 16 vCPUs (AMD EPYC, Intel Xeon).", "RPBE+D4 single point, with a search for lower electronic states, in the DFT code, 2 runs (170 atoms): 18 to 20 s each on one H200."]}